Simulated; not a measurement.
{"formula": "Ba2AlUS6", "space_group": "Fm-3m", "property": "band gap", "method": {"name": "HSE06, without phonons or spin–orbit coupling", "program": "dft", "known_error": "We have no test on such magnets, and in our tests on four magnetic dioxides of actinides HSE06 missed the measured gap by 0.3 eV on average."}, "notes": ["Whether the gap is direct is judged in the zone of the magnetic cell, which is twice as large as the crystal's primitive cell and folds its bands.", "Spin–orbit coupling, which is left out, splits a partly filled f shell, and may change this gap markedly.", "The remaining notes are on the crystal's structure and ground state.", "A partly filled 5f shell has several states in r²SCAN, and a calculation can end in one that is up to 0.1 eV per atom above the lowest, with another gap and another ranking of the magnetic orders.", "The ground state's moments on uranium are the spins alone, without the orbital moments that spin–orbit coupling brings. The real moments on uranium, and their order, may be quite different, or they may vanish.", "r²SCAN puts the filled 5f levels of uranium too high and the empty ones too low, so the real gap may be much wider than r²SCAN's.", "r²SCAN can choose the wrong magnetic order, or give one to a crystal that really has none."], "structure": {"cell": {"a": 9.933}, "sites": [["Ba", "8c", 0.25, 0.25, 0.25], ["Al", "4a", 0, 0, 0], ["U", "4b", 0.5, 0.5, 0.5], ["S", "24e", 0.2409, 0, 0]], "relaxed_in": "r²SCAN", "starting_structure": "a calculated one from the Alexandria database"}, "values": {"band_gap_eV": 1.61, "gap_type": "indirect", "least_direct_gap_eV": 1.89, "band_gap_with_spin_orbit_eV": null}, "ground_state": {"method": "r²SCAN", "program": "dft", "energy_above_hull_meV_per_atom": 31, "band_gap_eV": 0.94, "band_gap_with_spin_orbit_eV": 0.91, "magnetic_order": "antiferromagnetic"}, "notes_on_the_results": {"notes": ["HSE06 with spin–orbit coupling isn't set up here for magnets. The change that the coupling makes in r²SCAN would leave a gap of 1.58 eV, but what it does to this partly filled shell there needn't hold in HSE06."]}, "run_times": {"this_property": ["HSE06 single point with band energies (20 atoms, 3×3×3 k-mesh, bands at 6 k-points, spin-polarised): 12 min on 16 vCPUs (Intel Xeon).", "HSE06 single point with band energies (20 atoms, 3×3×3 k-mesh, bands at 6 k-points, spin-polarised): 6.0 min on 32 vCPUs (Intel Xeon).", "PBEsol+U single point, 2 runs (20 atoms, 4 k-points, spin-polarised): 19 to 20 s each on 4 vCPUs (Intel Xeon).", "PBEsol+U search for the lowest filling of the orbitals (20 atoms, 4 k-points, spin-polarised, light settings): 11 s on 4 vCPUs (Intel Xeon).", "Together these used 6.4 vCPU-hours."]}}